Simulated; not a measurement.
{"formula": "Ba2GeO2Te2", "space_group": "P2_1/m", "property": "electric field gradients and quadrupole couplings", "method": {"name": "r²SCAN+rVV10", "program": "dft", "known_error": "In our tests on 74 crystals, 83 quadrupole couplings of various elements lay typically 10% from the measured ones, and within 25% four times in five, though small ones can be far off."}, "notes": ["The gradients are for atoms at rest. Vzz is the tensor's principal value of largest size. A coupling is the size of eQVzz/h, for the isotope's tabulated quadrupole moment Q (Stone, IAEA, INDC(NDS)-0833, 2021). A site's number counts its element's sites in the structure's order.", "Spin–orbit coupling is left out, which can move the gradients at and beside Te. In our tests it moved some heavy elements' by next to nothing, and Bi's in Bi₂Se₃ by over half.", "The remaining notes are on the crystal's structure and ground state.", "Without spin–orbit coupling, a narrow gap in r²SCAN+rVV10 of a compound of Sb, Te, Hg or Tl can be too wide as well as too narrow.", "With spin–orbit coupling a gap in r²SCAN+rVV10 is usually too narrow, so it needn't be nearer the real one than the gap without."], "values": {"sites": {"Ba1": {"Vzz_1e21_V_per_m2": 6.69, "asymmetry": 0.02, "isotope": "137Ba", "quadrupole_coupling_size_MHz": 38.2, "highest_NQR_line_MHz": 19.1}, "Ba2": {"Vzz_1e21_V_per_m2": 7.06, "asymmetry": 0.33, "isotope": "137Ba", "quadrupole_coupling_size_MHz": 40.3, "highest_NQR_line_MHz": 20.5}, "Ge": {"Vzz_1e21_V_per_m2": 3.11, "asymmetry": 0.39, "isotope": "73Ge", "quadrupole_coupling_size_MHz": 14.7, "highest_NQR_line_MHz": 2.43}, "O": {"Vzz_1e21_V_per_m2": 7.36, "asymmetry": 0.08, "Vzz_axis": "towards a neighbouring Ge", "isotope": "17O", "quadrupole_coupling_size_MHz": 4.56, "highest_NQR_line_MHz": 1.37}, "Te1": {"Vzz_1e21_V_per_m2": 51.6, "asymmetry": 0.24}, "Te2": {"Vzz_1e21_V_per_m2": 52.5, "asymmetry": 0.27}}}, "structure": {"cell": {"a": 7.107, "b": 6.452, "c": 8.261, "beta": 106.4}, "sites": [["Ba", "2e", 0.1547, 0.25, 0.0544], ["Ba", "2e", 0.1742, 0.25, 0.54], ["Ge", "2e", 0.7784, 0.25, 0.6922], ["O", "4f", 0.0577, 0.5331, 0.2697], ["Te", "2e", 0.6113, 0.25, 0.3763], ["Te", "2e", 0.6178, 0.25, 0.9305]], "relaxed_in": "r²SCAN+rVV10", "starting_structure": "a calculated one from the Open Quantum Materials Database"}, "ground_state": {"method": "r²SCAN+rVV10", "program": "dft", "energy_above_hull_meV_per_atom": 82, "magnetic_order": "none"}, "notes_on_the_results": {"notes": ["Among the atoms of O, Vzz lies along 2 different directions.", "By Löwdin's projections, O's p orbital along the axis of Vzz holds 1.54 electrons, and the two across it 1.73 each on average. These counts move charge from anions to cations, so they compare only between sites with like neighbours, and to about 0.03 electron. In our tests an imbalance of under 0.2 electron followed the gradient poorly."]}, "run_times": {"this_property": ["r²SCAN+rVV10 single point with electric field gradients (14 atoms, 120 k-points): 13 s on 16 vCPUs (AMD EPYC).", "r²SCAN+rVV10 single point (14 atoms, 120 k-points): 15 s on 16 vCPUs (AMD EPYC).", "Together these used 7.5 vCPU-minutes."]}}